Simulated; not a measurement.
{"formula": "LaPd2Ga2", "space_group": "P4/nmm", "property": "relaxed structure and formation energy", "method": {"name": "r²SCAN", "program": "dft", "known_error": "On alloys and other crystals with few anions or none in our tests, it missed measured formation enthalpies by 0.05 eV per atom and volumes by 1.5% on average. Its competing phases and elements may have used one too. Put on one zero, their energies agreed within 0.13 meV per atom in nine of ten, but about one magnetic run in fifty ended in another state."}, "notes": ["A learned potential took the relaxation's first steps, and DFT finished it. No distortion of lower symmetry was looked for, except any that an order of spins or orbitals brings, so the crystal may be unstable against one.", "The hull is built from a list of measured and predicted phases of these elements, in the same method. Most of those were relaxed by a learned potential and then loosely by DFT, which in a few left the potential's cell as it was.", "In our tests the cohesive energies of 22 transition metals missed by 0.4 eV per atom on average, and a compound carries its elements' errors in proportion.", "The states at the Fermi level are averaged over about 0.1 eV.", "A label such as Pd1 counts that element's sites, in the structure's order."], "caution": "Some of these results are doubtful; see the notes after them.", "structure": {"origin_choice": 2, "cell": {"a": 4.426, "c": 10.01}, "sites": [["La", "2c", 0.25, 0.25, 0.2508], ["Pd", "2a", 0.75, 0.25, 0], ["Pd", "2c", 0.25, 0.25, 0.6284], ["Ga", "2b", 0.75, 0.25, 0.5], ["Ga", "2c", 0.25, 0.25, 0.8779]], "relaxed_in": "r²SCAN", "before_relaxation": {"source": "a calculated one from the Materials Project", "space_group": "P4/nmm", "origin_choice": 2, "cell": {"a": 4.422, "c": 10.025}, "sites": [["La", "2c", 0.25, 0.25, 0.2508], ["Pd", "2a", 0.75, 0.25, 0], ["Pd", "2c", 0.25, 0.25, 0.628], ["Ga", "2b", 0.75, 0.25, 0.5], ["Ga", "2c", 0.25, 0.25, 0.8762]]}}, "values": {"formation_energy_eV_per_atom": -0.872, "energy_above_hull_meV_per_atom": 0, "cohesive_energy_eV_per_atom": 4.43, "band_gap_eV": 0.0, "states_at_fermi_level_per_eV_per_atom": 0.65, "unenhanced_sommerfeld_coefficient_mJ_per_K2_per_mol_of_atoms": 1.52, "density_g_per_cm3": 8.32, "volume_Å3_per_atom": 19.61, "magnetic_order": "none", "dimensions_of_bonding": 3, "is_polar": false, "nearest_neighbours_Å": {"Pd–Ga": 2.5, "La–Ga": 3.33}, "neighbours": {"La": "8 Ga (4 at 3.33 and 4 at 3.38 Å) and 8 Pd (4 at 3.35 and 4 at 3.36 Å)", "Pd1": "4 Ga at 2.53 Å, 4 Pd at 3.13 Å and 4 La at 3.35 Å", "Pd2": "5 Ga (1 at 2.50 and 4 at 2.56 Å) and 4 La at 3.36 Å", "Ga1": "4 Pd at 2.56 Å, 4 Ga at 3.13 Å and 4 La at 3.33 Å", "Ga2": "5 Pd (1 at 2.50 and 4 at 2.53 Å) and 4 La at 3.38 Å"}, "lowest_mixture_of_other_formulas": [{"formula": "La2Pd3Ga5", "space_group": "Ibam", "share_of_atoms": 0.533, "formation_energy_eV_per_atom": -0.854, "structure_is_from": "Alexandria"}, {"formula": "LaPd2Ga", "space_group": "Pnma", "share_of_atoms": 0.32, "formation_energy_eV_per_atom": -0.898, "structure_is_from": "the Materials Project"}, {"formula": "LaPd6Ga4", "space_group": "P-6m2", "share_of_atoms": 0.147, "formation_energy_eV_per_atom": -0.795, "structure_is_from": "Alexandria"}], "energy_above_that_mixture_meV_per_atom": -12}, "notes_on_the_results": {"notes": ["In a separate calculation of its elastic constants at 0 K, a strain lowered the structure's energy, so it came out mechanically unstable. These values are for it undistorted.", "The formation energy is relative to double hcp La, fcc Pd (ferromagnetic in r²SCAN, unlike the real metal; the moments lower it by about 10 meV per atom) and α-Ga.", "Learned potentials relaxed some other structures of this formula and put them higher, and DFT didn't calculate them, so one may still be lower. The nearest is in space group I4/mmm, and is estimated to lie about 25 meV per atom higher.", "The relaxed crystal is itself among the listed phases, one from the Materials Project, and the Materials Project or the COD lists a sample in its space group.", "No lower state came from starting with parallel or opposed spins."]}, "run_times": {"relaxation_and_ground_state": ["r²SCAN single point, 8 runs (10 atoms): from 5 s (196 k-points, light settings) to 14 s (192 k-points, spin-polarised, light settings) on 4 vCPUs (AMD EPYC), summing to 71 s.", "r²SCAN single point, 4 runs (20 atoms, spin-polarised, light settings): from 11 s (98 k-points) to 16 s (96 k-points) on 16 vCPUs (AMD EPYC), summing to 55 s.", "r²SCAN relaxation (10 atoms, 196 k-points, 5 steps): 11 s on 4 vCPUs (AMD EPYC).", "r²SCAN single point with band energies (10 atoms, 256 k-points, bands at 115 k-points): 10 s on 16 vCPUs (AMD EPYC).", "Together these used 23 vCPU-minutes."]}}